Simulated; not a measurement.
{"formula": "Cd3ZnBr8", "space_group": "R-3m", "property": "relaxed structure and formation energy", "method": {"name": "r²SCAN+rVV10", "program": "dft", "known_error": "On layered crystals in our tests, it missed measured formation enthalpies by 0.08 eV per atom and volumes by 1.9% on average. Its competing phases and elements may have used any of our builds. Put on one zero, their energies agreed within 0.13 meV per atom in nine of ten, but about one magnetic run in fifty ended in another state."}, "notes": ["A learned potential took the relaxation's first steps, and DFT finished it. No distortion of lower symmetry was looked for, except any that an order of spins or orbitals brings, so the crystal may be unstable against one.", "The hull is built from a list of measured and predicted phases of these elements, in the same method. Most of those were relaxed by a learned potential and then loosely by DFT, which in a few left the potential's cell as it was.", "A label such as Br1 counts that element's sites, in the structure's order.", "The formation energy is relative to hcp Cd, hcp Zn and solid Br₂.", "Our list of phases has no other structure of this formula, so none was compared.", "The gap of a halide in r²SCAN+rVV10 is typically 25 to 35% too narrow, by our tests."], "structure": {"cell": {"a": 7.847, "c": 18.841}, "sites": [["Cd", "9d", 0.5, 0, 0.5], ["Zn", "3b", 0, 0, 0.5], ["Br", "6c", 0, 0, 0.2503], ["Br", "18h", 0.1589, 0.8411, 0.5811]], "relaxed_in": "r²SCAN+rVV10", "before_relaxation": {"source": "a calculated one from the Alexandria database", "space_group": "R-3m", "cell": {"a": 7.983, "c": 20.74}, "sites": [["Cd", "9d", 0.5, 0, 0.5], ["Zn", "3b", 0, 0, 0.5], ["Br", "6c", 0, 0, 0.2437], ["Br", "18h", 0.1588, 0.8412, 0.5742]]}}, "values": {"formation_energy_eV_per_atom": -1.021, "energy_above_hull_meV_per_atom": 18, "cohesive_energy_eV_per_atom": 2.48, "band_gap_eV": 3.47, "gap_is_direct": false, "least_direct_gap_eV": 3.51, "density_g_per_cm3": 5.17, "volume_Å3_per_atom": 27.91, "magnetic_order": "none", "dimensions_of_bonding": 2, "is_polar": false, "nearest_neighbours_Å": {"Zn–Br": 2.65, "Cd–Br": 2.76}, "neighbours": {"Cd": "6 Br (2 at 2.76 and 4 at 2.78 Å) [CdBr₆ octahedron, angles 85 to 95°]", "Zn": "6 Br at 2.65 Å [ZnBr₆ octahedron]", "Br1": "3 Cd at 2.76 Å", "Br2": "1 Zn at 2.65 Å and 2 Cd at 2.78 Å"}, "shortest_distances_of_other_pairs_Å": {"Cd–Cd": 3.92, "Cd–Zn": 3.92}, "lowest_mixture_of_other_formulas": [{"formula": "CdBr2", "space_group": "P6_3mc", "share_of_atoms": 0.75, "formation_energy_eV_per_atom": -1.048, "structure_is_from": "the Materials Project"}, {"formula": "ZnBr2", "space_group": "I4_1/acd", "share_of_atoms": 0.25, "formation_energy_eV_per_atom": -1.011, "structure_is_from": "the Materials Project"}], "energy_above_that_mixture_meV_per_atom": 18}, "notes_on_the_results": {"notes": ["Through its 6 Br, Cd shares edges with 4 Cd and 2 Zn. Through its 6 Br, Zn shares edges with 6 Cd.", "The strongest bonds, judged by their lengths, form layers, and the shortest contact between those is Br–Br at 3.84 Å.", "No moments survive from a start with parallel spins.", "The band gap is indirect, from a point near k = (0.37, 0.33, 0.04) to Γ. The least direct gap lies at Γ. Here k is in the reciprocal axes of the conventional cell."]}, "run_times": {"relaxation_and_ground_state": ["The learned potential PET-MAD, first guess at the structure, which DFT may not use (12 atoms): 14 s on 4 vCPUs (Intel Xeon).", "r²SCAN+rVV10 single point (12 atoms, 3×3×3 k-mesh, spin-polarised): 10 s on 4 vCPUs (Intel Xeon).", "r²SCAN+rVV10 relaxation (12 atoms, 3×3×3 k-mesh, 7 steps): 14 s on 4 vCPUs (Intel Xeon).", "r²SCAN+rVV10 relaxation (12 atoms, 5×5×5 k-mesh, 2 steps): 3 s on 16 vCPUs (AMD EPYC).", "r²SCAN+rVV10 single point with band energies (12 atoms, 3×3×3 k-mesh, bands at 40 k-points): 8 s on 16 vCPUs (Intel Xeon).", "r²SCAN+rVV10 single point with band energies, 2 runs (12 atoms, 3×3×3 k-mesh): 9 s (bands at 15 k-points) and 18 s (bands at 33 k-points) on 4 vCPUs (Intel Xeon).", "Together these used 7.3 vCPU-minutes."]}}